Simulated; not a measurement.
{"formula": "ZnAl2O4", "space_group": "Fd-3m", "property": "point defect", "of": {"defect": "Zn on Al's site"}, "method": {"name": "r²SCAN supercell at one k-point, searched from several starting structures in PBEsol, relaxed in VASP, given its energies by single points in our DFT code, corrected for its size, and set against HSE06's band edges, with VASP's changes of energy in a larger supercell of 182 atoms", "program": "VASP 6.6.1 for the supercells' structures, with our DFT code for their energies, our DFT code for the band edges and the permittivity, and pydefect 0.10.1 for the correction", "known_error": "This sort of defect wasn't checked systematically, but donors' levels deeper than 0.1 eV were 0.4 eV from measured ones on average, and anion vacancies' 0.6 eV, and localised holes were up to 0.8 eV too deep; formation energies were 0.5 eV off for Schottky and Frenkel pairs, nearly all in halides, and a like calculation of neutral oxygen vacancies was 0.8 eV off; those tests had no larger supercell. All those tests but the oxygen vacancies' had VASP's energies for the supercells, and not our DFT code's. The cells weren't relaxed again in our DFT code, which would usually change the energies only slightly."}, "notes": ["Charges from +1 to −1 were calculated, in a supercell of 84 atoms whose images lie 9.9 Å apart. There, at one mean-value k-point, away from Γ, VASP relaxed eleven defect structures with PBEsol, and then, with r²SCAN, the best at each charge that the defect held. A relaxation stops, often at its first step in the second functional, once it is predicted to gain under 4 meV more in the first or 8 meV in the second, and that gain is counted. One that runs out of steps may have up to 50 meV left. The size correction (after Kumagai and Oba) uses a static permittivity of 8.6.", "The remaining notes are on the crystal's structure and ground state.", "The gap in r²SCAN is typically 20 to 30% too narrow, by our tests."], "caution": "Some of these results are doubtful; see the notes after them.", "structure": {"origin_choice": 2, "cell": {"a": 8.079}, "sites": [["Zn", "8a", 0.125, 0.125, 0.125], ["Al", "16d", 0.5, 0.5, 0.5], ["O", "32e", 0.2641, 0.2641, 0.2641]], "relaxed_in": "r²SCAN", "starting_structure": "a measured one from the Crystallography Open Database"}, "values": {"host_band_gap_eV": 5.99, "stable_charges": [0, -1], "further_charges_may_be_stable": true, "transition_levels": [{"charges": "0/-1", "above_valence_band_eV": 1.87, "below_conduction_band_eV": 4.11, "kind": "hole localised at the defect"}], "formation_energy_with_fermi_level_at_valence_band_top_eV": {"0": 1.39, "-1": 3.26}, "formation_energy_with_fermi_level_in_mid_gap_eV": 0.27, "growth_for_these_energies": {"favours_the_defect": "most", "chemical_potentials_from_elements_at_0_K_eV": {"Zn": -2.17, "Al": -6.85}, "in_equilibrium_with": ["O₂ gas at 1000 K and 1 bar", "solid ZnO from the Materials Project"]}, "opposite_growth": {"chemical_potentials_from_elements_at_0_K_eV": {"Zn": 0.0, "Al": -2.67}, "in_equilibrium_with": ["elemental Zn", "solid Al₂O₃ from the Materials Project"], "adds_to_formation_energy_eV": 2.01}, "unpaired_electrons": {"0": 1, "-1": 0}}, "ground_state": {"method": "r²SCAN", "program": "our DFT code", "energy_above_hull_meV_per_atom": 0, "magnetic_order": "none"}, "notes_on_the_results": {"notes": ["Aligned by the mean electrostatic potential, HSE06's valence-band top lies 0.95 eV below r²SCAN's, and its conduction-band bottom 0.25 eV above r²SCAN's, whose gap is 4.79 eV with the supercell's settings. Unless it is said below, a deep level stays put while those edges move, so its depth changes by that edge's shift.", "The formation energies and levels are from single points in our DFT code with r²SCAN, at the same k-point, on the structures that VASP relaxed: the perfect cell's and the defect's at charges of +1, 0 and −1, and also as the trapped hole distorts it. The elements' energies are our DFT code's too, as the chemical potentials are. The structures, the spins, the orbitals that decide which states count, the changes in the larger supercell and the relaxation that follows a capture are VASP's. So are r²SCAN's own gap and band edges above.", "With r²SCAN, VASP also relaxed the states that are stable or nearly so in a larger supercell, of 182 atoms whose images lie 12.8 Å apart, and corrected them likewise. That changed their energies by 0.00 eV at 0, −0.01 eV at 0 with the hole trapped and −0.03 eV at −1. The results include those changes, while the structures, the relaxation that follows a capture and any other state's energy are the first cell's. Counting from the valence-band top, the first cell alone gave (0/−1) at 1.90 eV.", "At the level (0/−1) the hole is localised on a single Zn (one with 6 O neighbours). Its energy is taken from the orbital that it empties, in the distorted cell with that orbital filled, since r²SCAN would spread it out, and moves with the valence-band top from r²SCAN to HSE06. It isn't known whether the defect can turn positive, since no starting structure put a second hole into the first one's distortion.", "At a charge of −1, it has 6 O at 2.06 Å, where Al had 6 O at 1.91 Å. At a charge of 0 the defect has the localised hole. 38% of its orbital is on one Zn, with 52% in all on four O nearby. The Zn's 6 bonds to O, of 2.06 Å, change by between −0.10 and +0.01 Å.", "The following capture's numbers are only for information, and aren't settled, since the carrier is loosely trapped, and in GaN such a one's emission came out 0.8 eV too low. At a charge of 0 the defect can capture an electron from the conduction-band bottom, which frees 4.11 eV. The atoms then move, by 1.1 amu^½ Å in mass-weighted distance, and give 0.88 eV to phonons, so the emission peaks at 3.23 eV. Of that relaxation, 0.39 eV is the correction for the cell's size, mostly for the ions' polarisation beyond it. The motion and its forces are only those within the cell. By the forces that set off that motion, the phonons' mean energy is 76 meV, and so the Huang–Rhys factor is 12. That makes the band 0.61 eV wide at half its height in the cold, and 0.64 eV at 300 K. The two states' parabolas cross 3.0 eV up, which is the classical barrier to capture without light. Any error in HSE06's gap passes into these energies.", "At a charge of +1, r²SCAN's own state would be stable. It is left out, since this method can't put a further hole's energy on the same footing as the trapped first one's, so the defect may well turn positive.", "These further numbers aren't settled. A state at a charge of +1 isn't counted, since this method can't put a further, loosely held hole on the same footing as the trapped first one. If it is counted, then by r²SCAN's own states, at +1, 0 and −1, without the trapped one, (+1/0) lies 0.92 eV above the valence-band top.", "Whether the perfect crystal traps a hole as deeply isn't known.", "O₂ is taken as no richer than at 1000 K and 1 bar, and all else is at 0 K. With the Fermi level less than 2.72 eV below the conduction-band bottom its energy is below zero, so it would form until it had pushed the Fermi level back.", "In GaN, two holes that spread as far over their neighbours as this one still came out about 0.2 eV too deep in the larger supercell. No charge more negative than −1 was calculated, so any level at which this Zn takes electrons into its own s shell is missing. Only the nearest neighbours are listed, so longer bonds may be left out. HSE06 often makes so wide a gap too narrow, by a few tenths of an eV or, in the widest, by over 2 eV, so levels may lie further from one edge or both than is given, and one just inside the true gap may be missed. The edges' error also passes into the formation energies of charged states, and of those with a shallow or localised carrier."]}, "run_times": {"this_property": ["Our DFT code, r²SCAN single point, 6 runs: from 7 s (14 atoms, 4×4×4 k-mesh) to 48 s (84 atoms, 1 k-point, spin-polarised, charged cell) on 4 vCPUs (Intel Xeon), summing to 2.9 min.", "Our DFT code, HSE06 single point (14 atoms, 4×4×4 k-mesh): 12 s on 16 vCPUs (AMD EPYC).", "Our DFT code, r²SCAN single point with band energies, 2 runs (14 atoms, 5×5×5 k-mesh): 7 s (bands at 4 k-points) and 7 s (bands at 16 k-points) on 4 vCPUs.", "Our DFT code, r²SCAN DFPT Γ-point phonons, permittivity and Born charges with their ground state (14 atoms, 4×4×4 k-mesh, further k-points of its own for the field's response): 27 s on 4 vCPUs (Intel Xeon 6975P-C).", "pydefect, finite-size charge corrections, 20 runs: 2 to 5 s each on 4 vCPUs, summing to 55 s.", "Its runs, timed or not, include those on the perfect crystal, and any on an element, but not those behind its hull of competing phases."]}}